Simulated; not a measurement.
{"formula": "Fe3Ge2", "space_group": "R-3m", "property": "relaxed structure and formation energy", "method": {"name": "r²SCAN", "program": "dft", "known_error": "On magnetic metals in our tests, it missed measured formation enthalpies by 0.08 eV per atom and volumes by 2% on average. Its competing phases and elements may have used one too. Put on one zero, their energies agreed within 0.13 meV per atom in nine of ten, but about one magnetic run in fifty ended in another state."}, "notes": ["A learned potential took the relaxation's first steps, and DFT finished it. No distortion of lower symmetry was looked for, except any that an order of spins or orbitals brings, so the crystal may be unstable against one.", "The hull is built from a list of measured and predicted phases of these elements, in the same method. Most of those were relaxed by a learned potential and then loosely by DFT, which in a few left the potential's cell as it was.", "In our tests the cohesive energies of 22 transition metals missed by 0.4 eV per atom on average, and a compound carries its elements' errors in proportion.", "The states at the Fermi level are averaged over about 0.1 eV.", "A label such as Ge1 counts that element's sites, in the structure's order.", "The formation energy is relative to ferromagnetic bcc Fe and diamond Ge.", "r²SCAN puts the magnetic metals Cr, Fe and Co too low in energy beside many of their compounds, so one that has been made can seem unstable, most of all where that element is among its competing phases. In our tests, the formation energies of CoSb, Co₂P, Zr₂Co, HfCo₂, FeGe, FeSi and Cr₃Si lay about 0.1 to 0.2 eV per atom above measured ones, but those of Pt's alloys with Cr or Fe (CrPt₃, FePt, FePt₃ and Fe₃Pt) lay about as far below.", "r²SCAN can give a metal moments that are too large, or that the real one lacks, and can choose the wrong order."], "values": {"formation_energy_eV_per_atom": -0.036, "energy_above_hull_meV_per_atom": 24, "cohesive_energy_eV_per_atom": 4.39, "band_gap_eV": 0.0, "states_at_fermi_level_per_eV_per_atom": 0.51, "unenhanced_sommerfeld_coefficient_mJ_per_K2_per_mol_of_atoms": 1.2, "density_g_per_cm3": 7.53, "volume_Å3_per_atom": 13.8, "magnetic_order": "antiferromagnetic", "kind_of_order_is_decided_in_this_method": true, "net_moment_μB_per_formula_unit": 0.0, "dimensions_of_bonding": 3, "is_polar": false, "nearest_neighbours_Å": {"Fe–Fe": 2.48, "Fe–Ge": 2.49}, "neighbours": {"Fe": "6 Fe (2 at 2.48, 2 at 2.53 and 2 at 2.70 Å) and 5 Ge at 2.49 to 2.58 Å", "Ge1": "9 Fe (6 at 2.51 and 3 at 2.58 Å)", "Ge2": "6 Fe (3 at 2.49 and 3 at 2.50 Å) and 3 Ge at 2.89 Å"}, "lowest_mixture_of_other_formulas": [{"formula": "Fe3Ge", "space_group": "Pm-3m", "share_of_atoms": 0.8, "formation_energy_eV_per_atom": -0.075, "structure_is_from": "the Materials Project"}, {"formula": "Ge", "share_of_atoms": 0.2}], "energy_above_that_mixture_meV_per_atom": 24}, "measured": ["Measured on Fe1.5Ge (alloy, Ni2In type, P63/mmc): saturation moment per atom 0.84 μB."], "structure": {"cell": {"a": 5.009, "c": 19.053}, "sites": [["Fe", "18h", 0.1649, 0.8351, 0.4398], ["Ge", "6c", 0, 0, 0.1153], ["Ge", "6c", 0, 0, 0.3325]], "relaxed_in": "r²SCAN", "before_relaxation": {"source": "a guess, made by putting other elements into another crystal's structure, and relaxing or resizing it with learned potentials", "space_group": "R-3m", "cell": {"a": 5.026, "c": 18.74}, "sites": [["Fe", "18h", 0.1642, 0.8358, 0.4418], ["Ge", "6c", 0, 0, 0.1107], ["Ge", "6c", 0, 0, 0.3322]]}}, "notes_on_the_results": {"notes": ["Learned potentials relaxed some other structures of this formula and put them higher, and DFT didn't calculate them. The nearest are in space groups P-6m2 and P-3m1, and are estimated to lie about 65 and 140 meV per atom higher.", "The relaxed crystal is itself among the listed phases, one built by analogy with a form of Fe₃Sn₂."]}, "run_times": {"relaxation_and_ground_state": ["The learned potential PET-OMat, first guess at the structure, which DFT may not use (10 atoms): 8 s on 4 vCPUs (AMD EPYC).", "r²SCAN single point, 5 runs (10 atoms): from 10 s (320 k-points, light settings) to 19 s (320 k-points, spin-polarised, light settings) on 4 vCPUs (AMD EPYC), summing to 69 s.", "r²SCAN single point, 15 runs (spin-polarised): from 8 s (20 atoms, 200 k-points, light settings) to 26 s (10 atoms, 320 k-points, light settings) on 16 vCPUs (AMD EPYC), summing to 3.7 min.", "r²SCAN relaxation, 4 runs (spin-polarised): from 15 s (10 atoms, 320 k-points, 6 steps) to 48 s (10 atoms, 320 k-points, 9 steps) on 16 vCPUs, summing to 1.8 min.", "r²SCAN single point with band energies (20 atoms, 400 k-points, bands at 88 k-points, spin-polarised): 39 s on 16 vCPUs (AMD EPYC).", "Together these used 1.7 vCPU-hours."]}}